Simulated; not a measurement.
{"property": "adsorption energy", "adsorbate": "WCl5", "adsorbate_name": "tungsten pentachloride", "adsorbate_formula": "Cl5W", "surface": "Ru(0001), with a full layer of H in fcc hollows", "series": ["Adsorption of compounds of W on Ru(0001), with a full layer of H in fcc hollows, changing the ligands", "Adsorption of the compounds MCl5 on Ru(0001), with a full layer of H in fcc hollows, changing the central atom M", "Adsorption of WCl5 on Ru(0001), changing how the surface is ended"], "definition": "The energy of the slab with one adsorbate, less those of the relaxed clean slab and the free adsorbate, so that a negative one means binding. It has no zero-point, thermal or spin–orbit term.", "method": "Plane-wave PAW DFT, with a dipole correction and Gaussian smearing of 0.2 eV, extrapolated to none. r²SCAN+rVV10 relaxed the slabs at a cutoff of 570 eV with a shifted 2×2 mesh, and their energies are single points with a shifted 3×3 mesh. rev-vdW-DF2 and vdW-DF2 each relaxed the lowest structure and its references again, with no search of its own (so a looser form may be lower in it) and with the slab scaled to its own lattice, at 510 eV (570 for vdW-DF2). The free adsorbate is in a box, at Γ with 0.01 eV of smearing. The DFT code's cutoffs are the middle of a smooth edge, and its single points have its search for lower electronic states. Its runs with the adsorbate are spin-polarised, with a free moment.", "slab": "The slab was cut from the bulk crystal, with 4 atomic layers. The lowest 2 are held at the bulk's places. Its cell has 64 Ru and 16 H, and one adsorbate on one side, which is 0.99 per nm².", "search": "The learned potential PET-MAD with D3 and another learned potential proposed poses from 208 starts and 48 further moves. DFT took a few steps in 11 trials, and went on to relax 6. The search was for the whole molecule, and didn't look for its reactions, whose products may lie much lower. Starts were put in contact, so a barrier may lie between the gas and a structure here.", "known_errors": "This sort of face wasn't checked against measurements. On others r²SCAN+rVV10 mostly bound small adsorbates too strongly, with mean errors of 23% for atoms, radicals and CO on bare metals, 31% for other molecules there and 41% on bare conducting compounds. Against the RPA on its own structures, on Cu, Ru, Mo and TiN, r²SCAN+rVV10 bound molecules more strongly by 0.42 eV on average (44%, in 38 cases), and atoms and radicals by 0.45 eV (12%, in 17). rev-vdW-DF2 did so by 21% and 13%. In 70 random cases, two searches that were at least as thorough as this one differed by over 0.05 eV in five (by up to 1.2 eV, or about 50%), and in a sixth only one of them found a minimum with the molecule whole. So a lower structure is missed in a few per cent or more. In 25 cases, 1.3 to 2 times the area moved the energy by 0.02 eV on average (1%), and 0.19 at most. On ten metallic faces two more held layers moved CO's and O's energies by 0.06 eV on average (2%), and by 0.13 at most.", "adsorption_energy_eV": {"r²SCAN+rVV10": -0.61, "rev-vdW-DF2": -0.54, "vdW-DF2": -0.52}, "agreement": "The 3 functionals agree on the sign. They span 0.09 eV, or 15% of r²SCAN+rVV10's value.", "log10_of_the_desorption_rate_per_s": {"about": "Only an estimate, which takes the binding energy for the barrier. Its prefactor of 1e16 per second is assumed, and could be off by two or three powers of ten. Each 0.1 eV of error in the energy is about another, and r²SCAN+rVV10 mostly binds too strongly, so the true rate is probably higher, and may lie outside the range. A reaction may come first.", "150 °C": {"r²SCAN+rVV10": 9, "range_over_the_functionals": [9, 10]}, "300 °C": {"r²SCAN+rVV10": 11, "range_over_the_functionals": [11, 11]}}, "in_r²SCAN+rVV10": {"geometry": {"about": "A bond here is a distance within 0.4 Å of the sum of two covalent radii, or 0.3 Å with H.", "binding": "No atom of it is within bonding distance of the surface, and it has no ordinary hydrogen bond.", "pair_that_comes_nearest_to_a_bond_ang": {"adsorbate Cl to surface Ru": 3.54}, "height_of_its_lowest_Cl_over_the_outermost_Ru_ang": 3.55, "its_most_changed_bonds_free_and_adsorbed_ang": {"W–Cl": [[2.309, 2.334], [2.225, 2.244], [2.237, 2.245], [2.234, 2.226]]}, "largest_move_in_the_slab_but_for_H_ang": {"Ru": 0.01}, "shortest_distance_to_its_periodic_images_ang": 7.02}, "parts_of_the_energy_eV": {"straining_the_slab": 0.01, "straining_the_adsorbate": 0.01, "joining_the_two_in_those_shapes": -0.63}, "rVV10's_term_within_the_whole_eV": -0.45, "bader_charges_e": {"net_on_the_adsorbate's_atoms": -0.18}, "dipole_of_the_free_adsorbate_debye": 0.58, "work_function_clean_and_covered_eV": [5.08, 5.45], "d_band_centre_of_the_clean_site_from_the_fermi_level_eV": {"Ru": -1.82}, "moments_muB": {"free_adsorbate": 1.0, "clean_slab": 0.0, "slab_with_the_adsorbate": 1.18, "of_which_on_the_adsorbate_by_hirshfeld": 1.15}, "vibrations": {"about": "Harmonic and unscaled. The slab is fixed. Modes against the surface are rough, and those under 100 cm⁻¹ aren't listed.", "free_per_cm": [420, 410, 390, 362, 335, 188, 169, 166, 143, 108], "adsorbed_per_cm": [418, 390, 382, 348, 316, 179, 167, 161, 138, 127], "change_of_zero_point_energy_on_adsorption_eV": 0.01}, "other_relaxed_structures": [{"binding": "Its W is bonded to 1 H of the surface. Within the slab 2 Ru–H bonds opened.", "closest_bonds": ["adsorbate W (which had bonds to 5 Cl) to surface H (which had bonds to 3 Ru), 2.00 Å"], "energy_from_the_same_zero_eV": -0.4}], "structure": {"about": "In Å, from the slab's nearest atom, with z along the outward normal.", "cell_ang": [[10.788, 0.0, 0.0], [-5.394, 9.343, 0.0], [0.0, 0.0, 28.0]], "adsorbate": ["W -3.00 1.54 3.73", "Cl -4.86 2.35 4.83", "Cl -4.27 0.01 2.70", "Cl -1.16 0.75 2.53", "Cl -2.78 3.51 2.67", "Cl -1.96 1.11 5.65"], "nearest_atoms_of_the_slab": ["H 0.00 0.00 0.00", "H -2.73 4.71 0.00", "H -5.44 0.01 0.00", "H -1.37 2.37 0.01", "H -2.74 0.00 0.01", "H -4.08 2.35 0.01", "Ru -1.38 0.80 -1.01", "H -4.08 -2.32 0.02", "Ru -2.73 3.13 -1.02", "Ru -4.08 0.80 -1.02", "H 1.31 2.35 0.02"]}}, "as_the_other_functionals_relaxed_it": {"rev-vdW-DF2": {"lattice_longer_by_percent": 0.5, "distance_from_its_Cl_to_Ru_ang": 3.61}, "vdW-DF2": {"lattice_longer_by_percent": 3.6, "distance_from_its_Cl_to_Ru_ang": 3.81}}, "orbital_levels_from_the_vacuum_eV": {"about": "An empty level within 1.2 eV of the vacuum is left out.", "r²SCAN+rVV10": {"free_adsorbate": {"highest_filled": -5.87, "lowest_empty": -5.34}}}, "runs_below": "They are those on the slab with its adsorbate, and any that ran out of memory. The references' had like inputs, and are left out with their warnings. The first steps were stopped after six on purpose, which the DFT code can call a failure.", "run_times": ["relaxations with a learned potential, and not DFT (86 atoms): 30 s on one shared H100.", "search for poses with the learned potential PET-MAD-S 1.6.0 and D3 (86 atoms): 662 s on 16 vCPUs (AMD EPYC).", "r²SCAN+rVV10 first steps from several poses in the DFT code, 3 runs (86 atoms): 2,419 to 4,242 s each on 8 vCPUs (AMD EPYC, Intel Xeon).", "r²SCAN+rVV10 relaxation, 5 runs (86 atoms): 237 to 1,438 s each on 8 vCPUs (AMD EPYC, Intel Xeon).", "run in the DFT code that needed more memory, 2 runs: 438 to 858 s each on 8 vCPUs (AMD EPYC, Intel Xeon).", "r²SCAN+rVV10 forces at displaced structures, for vibrations, in the DFT code (86 atoms): 4,265 s on 16 vCPUs (AMD EPYC).", "r²SCAN+rVV10 single point, 4 runs (86 atoms): 679 to 2,211 s each on 16 vCPUs (AMD EPYC, Intel Xeon).", "rev-vdW-DF2 relaxation (86 atoms): 2,371 s on 8 vCPUs (Intel Xeon).", "rev-vdW-DF2 single point (86 atoms): 324 s on 16 vCPUs (AMD EPYC).", "vdW-DF2 relaxation (86 atoms): 469 s on 16 vCPUs (Intel Xeon).", "vdW-DF2 single point (86 atoms): 1,073 s on 16 vCPUs (Intel Xeon)."]}